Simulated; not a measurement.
{"series": "on hydroxylated monoclinic HfO₂(-111), with 2.3 terminal OH and 2.3 bridging OH per nm²: Hf(OtBu)₄ loses one OtBu after another, the first as it arrives from the gas", "what_changes": "the number of ligands already lost", "about": "These values are gathered from the members' own records, and the series may have further members that aren't given here. A pair of members is compared in the methods that have both. The methods disagree on it if two put it in opposite orders, each by more than any stated margin, and it's otherwise too close to tell if one is within that margin. Signs are counted likewise. A percentage is null where the mean size is within the margin. Agreement between methods doesn't show that they're right.", "quantities": [{"quantity": "the barrier from the lowest earlier minimum on the surface to the saddle, in eV", "methods_and_checks": ["Plane-wave PAW DFT on slabs in the DFT code, with no zero-point terms. A learned potential proposed the structures, r²SCAN+rVV10 converged them, and any other method is a single point on those. This sort of step missed our check against measurements. Against 4 measured apparent activation energies, of silanes with silica's OH and of water with Al–CH₃, with zero-point terms added, r²SCAN+rVV10 was off by 0.27 eV on average (31% of their mean size), and too low in 2. On the same structures the error was 0.26 eV (30%) in HSE06-D3(BJ), 0.28 eV (33%) in rev-vdW-DF2, 0.48 eV (56%) in RPBE. Of 5 differences over 0.3 eV between those cases, r²SCAN+rVV10 had the right sign in 3, and was off by 0.45 eV (55%) on average. One reference was measured in supercritical CO₂, and one is our slope through two measured rates. No barrier of a metal precursor, or on a nitride, was checked. As a rough test of energies, one molecule's ligand exchanges in r²SCAN+rVV10 released this share of a whole cycle's measured heat, which includes the film's condensation: 72% for Al₂O₃. RPBE has no dispersion term, so can put a state that dispersion binds, as it does a large adsorbed molecule, far too high. The methods' agreement is therefore also counted without it."], "members": [{"member": "0", "note": "Its own record lists a doubt.", "r²SCAN+rVV10": 1.03, "HSE06-D3(BJ)": 0.96, "rev-vdW-DF2": 0.78, "RPBE": 0.21, "ωB97M-V": 1.17}, {"member": "1", "note": "Its own record lists a doubt. Its step draws two distant sites together, and its energies may be far lower at a closer pair. Its saddle is very loose, or another motion's.", "r²SCAN+rVV10": 1.48, "HSE06-D3(BJ)": 1.5, "rev-vdW-DF2": 1.43, "RPBE": 1.21, "ωB97M-V": 1.5}], "agreement": {"margin": 0.03, "all methods but RPBE": {"on_each_member's_sign": {"agree": 2, "disagree": 0}, "on_each_pair's_order": {"agree": 1, "disagree": 0}}, "all methods": {"on_each_member's_sign": {"agree": 2, "disagree": 0}, "on_each_pair's_order": {"agree": 1, "disagree": 0}}, "HSE06-D3(BJ) against r²SCAN+rVV10": {"on_each_member's_sign": {"agree": 2, "disagree": 0}, "on_each_pair's_order": {"agree": 1, "disagree": 0}, "mean_difference": -0.025, "mean_absolute_difference_as_percent_of_the_mean_size": 3.6, "mean_absolute_difference_in_changes_between_members_as_percent_of_their_mean_size": 20.0}, "rev-vdW-DF2 against r²SCAN+rVV10": {"on_each_member's_sign": {"agree": 2, "disagree": 0}, "on_each_pair's_order": {"agree": 1, "disagree": 0}, "mean_difference": -0.15, "mean_absolute_difference_as_percent_of_the_mean_size": 12.0, "mean_absolute_difference_in_changes_between_members_as_percent_of_their_mean_size": 44.4}, "ωB97M-V against r²SCAN+rVV10": {"on_each_member's_sign": {"agree": 2, "disagree": 0}, "on_each_pair's_order": {"agree": 1, "disagree": 0}, "mean_difference": 0.08, "mean_absolute_difference_as_percent_of_the_mean_size": 6.4, "mean_absolute_difference_in_changes_between_members_as_percent_of_their_mean_size": 26.7}, "RPBE against r²SCAN+rVV10": {"on_each_member's_sign": {"agree": 2, "disagree": 0}, "on_each_pair's_order": {"agree": 1, "disagree": 0}, "mean_difference": -0.545, "mean_absolute_difference_as_percent_of_the_mean_size": 43.4, "mean_absolute_difference_in_changes_between_members_as_percent_of_their_mean_size": 122.2}}}, {"quantity": "the largest rise on the whole way from the reactants to the products, any desorption included, in eV", "methods_and_checks": ["Plane-wave PAW DFT on slabs in the DFT code, with no zero-point terms. A learned potential proposed the structures, r²SCAN+rVV10 converged them, and any other method is a single point on those. This sort of step missed our check against measurements. Against 4 measured apparent activation energies, of silanes with silica's OH and of water with Al–CH₃, with zero-point terms added, r²SCAN+rVV10 was off by 0.27 eV on average (31% of their mean size), and too low in 2. On the same structures the error was 0.26 eV (30%) in HSE06-D3(BJ), 0.28 eV (33%) in rev-vdW-DF2, 0.48 eV (56%) in RPBE. Of 5 differences over 0.3 eV between those cases, r²SCAN+rVV10 had the right sign in 3, and was off by 0.45 eV (55%) on average. One reference was measured in supercritical CO₂, and one is our slope through two measured rates. No barrier of a metal precursor, or on a nitride, was checked. As a rough test of energies, one molecule's ligand exchanges in r²SCAN+rVV10 released this share of a whole cycle's measured heat, which includes the film's condensation: 72% for Al₂O₃. RPBE has no dispersion term, so can put a state that dispersion binds, as it does a large adsorbed molecule, far too high. The methods' agreement is therefore also counted without it."], "members": [{"member": "0", "note": "Its own record lists a doubt.", "r²SCAN+rVV10": 1.32, "HSE06-D3(BJ)": 1.21, "rev-vdW-DF2": 0.89, "RPBE": 1.99, "ωB97M-V": 1.54}, {"member": "1", "note": "Its own record lists a doubt. Its step draws two distant sites together, and its energies may be far lower at a closer pair.", "r²SCAN+rVV10": 2.16, "HSE06-D3(BJ)": 2.19, "rev-vdW-DF2": 1.92, "RPBE": 1.21, "ωB97M-V": 2.27}], "agreement": {"margin": 0.03, "all methods but RPBE": {"on_each_member's_sign": {"agree": 2, "disagree": 0}, "on_each_pair's_order": {"agree": 1, "disagree": 0}}, "all methods": {"on_each_member's_sign": {"agree": 2, "disagree": 0}, "on_each_pair's_order": {"agree": 0, "disagree": 1}}, "HSE06-D3(BJ) against r²SCAN+rVV10": {"on_each_member's_sign": {"agree": 2, "disagree": 0}, "on_each_pair's_order": {"agree": 1, "disagree": 0}, "mean_difference": -0.04, "mean_absolute_difference_as_percent_of_the_mean_size": 4.0, "mean_absolute_difference_in_changes_between_members_as_percent_of_their_mean_size": 16.7}, "rev-vdW-DF2 against r²SCAN+rVV10": {"on_each_member's_sign": {"agree": 2, "disagree": 0}, "on_each_pair's_order": {"agree": 1, "disagree": 0}, "mean_difference": -0.335, "mean_absolute_difference_as_percent_of_the_mean_size": 19.3, "mean_absolute_difference_in_changes_between_members_as_percent_of_their_mean_size": 22.6}, "ωB97M-V against r²SCAN+rVV10": {"on_each_member's_sign": {"agree": 2, "disagree": 0}, "on_each_pair's_order": {"agree": 1, "disagree": 0}, "mean_difference": 0.165, "mean_absolute_difference_as_percent_of_the_mean_size": 9.5, "mean_absolute_difference_in_changes_between_members_as_percent_of_their_mean_size": 13.1}, "RPBE against r²SCAN+rVV10": {"on_each_member's_sign": {"agree": 2, "disagree": 0}, "on_each_pair's_order": {"agree": 0, "disagree": 1}, "mean_difference": -0.14, "mean_absolute_difference_as_percent_of_the_mean_size": 46.6, "mean_absolute_difference_in_changes_between_members_as_percent_of_their_mean_size": 192.9}}}, {"quantity": "the reaction energy, in eV", "methods_and_checks": ["Plane-wave PAW DFT on slabs in the DFT code, with no zero-point terms. A learned potential proposed the structures, r²SCAN+rVV10 converged them, and any other method is a single point on those. This sort of step missed our check against measurements. Against 4 measured apparent activation energies, of silanes with silica's OH and of water with Al–CH₃, with zero-point terms added, r²SCAN+rVV10 was off by 0.27 eV on average (31% of their mean size), and too low in 2. On the same structures the error was 0.26 eV (30%) in HSE06-D3(BJ), 0.28 eV (33%) in rev-vdW-DF2, 0.48 eV (56%) in RPBE. Of 5 differences over 0.3 eV between those cases, r²SCAN+rVV10 had the right sign in 3, and was off by 0.45 eV (55%) on average. One reference was measured in supercritical CO₂, and one is our slope through two measured rates. No barrier of a metal precursor, or on a nitride, was checked. As a rough test of energies, one molecule's ligand exchanges in r²SCAN+rVV10 released this share of a whole cycle's measured heat, which includes the film's condensation: 72% for Al₂O₃. RPBE has no dispersion term, so can put a state that dispersion binds, as it does a large adsorbed molecule, far too high. The methods' agreement is therefore also counted without it."], "members": [{"member": "0", "note": "Its own record lists a doubt.", "r²SCAN+rVV10": -2.49, "HSE06-D3(BJ)": -2.56, "rev-vdW-DF2": -1.85, "RPBE": 0.71, "ωB97M-V": -2.67}, {"member": "1", "note": "Its own record lists a doubt. Its step draws two distant sites together, and its energies may be far lower at a closer pair.", "r²SCAN+rVV10": 1.92, "HSE06-D3(BJ)": 1.92, "rev-vdW-DF2": 1.62, "RPBE": 0.29, "ωB97M-V": 1.99}], "agreement": {"margin": 0.03, "all methods but RPBE": {"on_each_member's_sign": {"agree": 2, "disagree": 0}, "on_each_pair's_order": {"agree": 1, "disagree": 0}}, "all methods": {"on_each_member's_sign": {"agree": 1, "disagree": 1}, "on_each_pair's_order": {"agree": 0, "disagree": 1}}, "HSE06-D3(BJ) against r²SCAN+rVV10": {"on_each_member's_sign": {"agree": 2, "disagree": 0}, "on_each_pair's_order": {"agree": 1, "disagree": 0}, "mean_difference": -0.035, "mean_absolute_difference_as_percent_of_the_mean_size": 1.6, "mean_absolute_difference_in_changes_between_members_as_percent_of_their_mean_size": 1.6}, "rev-vdW-DF2 against r²SCAN+rVV10": {"on_each_member's_sign": {"agree": 2, "disagree": 0}, "on_each_pair's_order": {"agree": 1, "disagree": 0}, "mean_difference": 0.17, "mean_absolute_difference_as_percent_of_the_mean_size": 21.3, "mean_absolute_difference_in_changes_between_members_as_percent_of_their_mean_size": 21.3}, "ωB97M-V against r²SCAN+rVV10": {"on_each_member's_sign": {"agree": 2, "disagree": 0}, "on_each_pair's_order": {"agree": 1, "disagree": 0}, "mean_difference": -0.055, "mean_absolute_difference_as_percent_of_the_mean_size": 5.7, "mean_absolute_difference_in_changes_between_members_as_percent_of_their_mean_size": 5.7}, "RPBE against r²SCAN+rVV10": {"on_each_member's_sign": {"agree": 1, "disagree": 1}, "on_each_pair's_order": {"agree": 0, "disagree": 1}, "mean_difference": 0.785, "mean_absolute_difference_as_percent_of_the_mean_size": 109.5, "mean_absolute_difference_in_changes_between_members_as_percent_of_their_mean_size": 109.5}}}]}